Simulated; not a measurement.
{"formula": "CrCo", "space_group": "Pm-3m", "property": "magnetic moments under pressure", "method": {"name": "r²SCAN, from cells of slightly less and more volume with the shape and atoms relaxed, at 0 K", "program": "dft", "known_error": "In our tests of r²SCAN on three strongly magnetic metals, the net moment's fall with pressure was within 12% of the measured one in two of them, but three times too small in YFe₂, and in 29 crystals whose d ln m/d ln V was 1 or more, another meta-GGA found no magnetic order in half, and typically differed by a factor of two in the rest."}, "notes": ["r²SCAN can give V, Cr or Mn moments that are too large, or that the real metal lacks, and may then make it far too soft. In one test, on ten metals in which a third or more of the atoms were of those elements and had at least 1 μB, three bulk moduli were 24 to 43% below the measured ones, and the rest within 18%.", "The remaining notes are on the crystal's structure and ground state.", "r²SCAN puts the magnetic metals Cr, Fe and Co too low in energy beside many of their compounds, so one that has been made can seem unstable, most of all where that element is among its competing phases.", "r²SCAN can give a metal moments that are too large, or that the real one lacks, and can choose the wrong order."], "caution": "The crystal's structure or ground state is in some doubt; see the notes after the results.", "structure": {"cell": {"a": 2.835}, "sites": [["Cr", "1a", 0, 0, 0], ["Co", "1b", 0.5, 0.5, 0.5]], "relaxed_in": "r²SCAN", "starting_structure": "a calculated one from the Open Quantum Materials Database"}, "values": {"log_moment_slope_with_log_volume": 0.3, "hydrostatic_bulk_modulus_GPa": 232}, "ground_state": {"method": "r²SCAN", "program": "dft", "energy_above_hull_meV_per_atom": 179, "magnetic_order": "ferromagnetic"}, "notes_on_the_results": {"notes": ["With 2% less and more volume (steps of 0.02 in ln V), and the shape and atoms relaxed, in the same magnetic order, the pressure changes by +4.84 and −4.43 GPa, which is a bulk modulus of 232 GPa.", "The integral of the spin density's size, which is 1.62 μB per atom, changes by −0.62% when squeezed and by +0.59% when stretched, so d ln m/d ln V is 0.30. The net moment changes by −0.008 and +0.007 μB per formula unit.", "The remaining notes are on the crystal's structure and ground state.", "The crystal's relaxation moved far from the starting structure.", "The crystal's relaxation began in space group P4/mmm with 2 atoms in the primitive cell, and ended within 0.03 Å of the higher symmetry of space group Pm-3m."]}, "run_times": {"this_property": ["r²SCAN relaxation in a fixed cell, 5 runs (2 atoms, 9,248 k-points, spin-polarised, 1 step): 25 to 52 s each on 4 vCPUs (Intel Xeon), summing to 3.0 min."]}}